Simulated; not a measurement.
{"formula": "BaLaAgTeS2", "space_group": "Cmcm", "property": "relaxed structure and formation energy", "method": {"name": "r²SCAN+rVV10", "program": "dft"}, "notes": ["A learned potential took the relaxation's first steps, and DFT finished it. No distortion of lower symmetry was looked for, except any that an order of spins or orbitals brings, so the crystal may be unstable against one.", "The values with spin–orbit coupling rest on a further run, with no atom moved. All the others leave it out.", "The hull is built from a list of measured and predicted phases of these elements, in the same method. Most of those were relaxed by a learned potential and then loosely by DFT, which in a few left the potential's cell as it was.", "In our tests the cohesive energies of 22 transition metals missed by 0.4 eV per atom on average, and a compound carries its elements' errors in proportion.", "Our list of phases has no other structure of this formula, so none was compared.", "r²SCAN+rVV10 puts Cu's and Ag's filled d levels too high, so such a compound's gap is typically 0.6 to 1.1 eV too narrow, and can close."], "caution": "Some of these results are doubtful; see the notes after them.", "values": {"formation_energy_eV_per_atom": -1.765, "energy_above_hull_meV_per_atom": 91, "cohesive_energy_eV_per_atom": 4.81, "band_gap_eV": 1.51, "gap_is_direct": false, "least_direct_gap_eV": 1.53, "density_g_per_cm3": 5.27, "volume_Å3_per_atom": 30.26, "magnetic_order": "none", "formation_energy_with_spin_orbit_eV_per_atom": -1.763, "band_gap_with_spin_orbit_eV": 1.45, "least_direct_gap_with_spin_orbit_eV": 1.46, "dimensions_of_bonding": 3, "is_polar": false, "nearest_neighbours_Å": {"Ag–S": 2.54, "Ag–Te": 2.77, "La–S": 2.92, "Ba–S": 3.26}, "neighbours": {"Ag": "2 S at 2.54 Å, 2 Te at 2.77 Å and 4 La at 3.60 Å [AgS₂Te₂ tetrahedron, angles 102 to 113°]", "Ba": "4 S at 3.26 Å and 2 Te at 3.42 Å [BaS₄Te₂ trigonal prism]", "La": "4 S at 2.92 Å, 2 Te at 3.25 Å and 4 Ag at 3.60 Å [LaS₄Te₂ octahedron, angles 85 to 95°]", "Te": "2 Ag at 2.77 Å (102° apart), 2 La at 3.25 Å and 2 Ba at 3.42 Å", "S": "1 Ag at 2.54 Å, 2 La at 2.92 Å and 2 Ba at 3.26 Å"}, "shortest_distances_of_other_pairs_Å": {"Ag–Ba": 3.63}, "lowest_mixture_of_other_formulas": [{"formula": "BaLa2S4", "space_group": "Pnma", "share_of_atoms": 0.583, "formation_energy_eV_per_atom": -2.527, "structure_is_by_analogy": true}, {"formula": "BaAg2Te2", "space_group": "Pnma", "share_of_atoms": 0.417, "formation_energy_eV_per_atom": -0.917, "structure_is_from": "the Materials Project"}], "energy_above_that_mixture_meV_per_atom": 91}, "structure": {"cell": {"a": 4.296, "b": 14.664, "c": 11.53}, "sites": [["Ag", "4c", 0, 0.4837, 0.25], ["Ba", "4c", 0, 0.784, 0.25], ["La", "4a", 0, 0, 0], ["Te", "4c", 0, 0.1028, 0.25], ["S", "8f", 0, 0.3785, 0.0751]], "relaxed_in": "r²SCAN+rVV10", "before_relaxation": {"source": "a calculated one from the Open Quantum Materials Database", "space_group": "Cmcm", "cell": {"a": 4.319, "b": 14.922, "c": 11.64}, "sites": [["Ag", "4c", 0, 0.4858, 0.25], ["Ba", "4c", 0, 0.7862, 0.25], ["La", "4a", 0, 0, 0], ["Te", "4c", 0, 0.1043, 0.25], ["S", "8f", 0, 0.3816, 0.076]]}}, "notes_on_the_results": {"notes": ["In a separate calculation of its elastic constants at 0 K, a strain lowered the structure's energy, so it came out mechanically unstable. These values are for it undistorted.", "Through its 2 Te and 2 S, Ag shares edges with 3 Ba and 4 La, and corners with 2 Ag (Ag–Te–Ag 102°) and 2 Ba. Through its 2 Te and 4 S, Ba shares faces with 2 Ba, edges with 3 Ag and 2 La, and corners with 2 Ag and 8 La. Through its 2 Te and 4 S, La shares edges with 4 Ag, 2 Ba and 2 La, and corners with 8 Ba and 2 La (La–Te–La 125°).", "The formation energy is relative to fcc Ag, bcc Ba, double hcp La, trigonal Te and orthorhombic S₈.", "No moments survive from a start with parallel spins.", "The band gap is indirect, from Γ to the zone-boundary point k = (0, 1, 0). The least direct gap lies at the zone-boundary point k = (0, 1, 0). Here k is in the reciprocal axes of the conventional cell."], "on_the_method": {"known_error": "On compounds with a large volume per atom in our tests, it missed measured formation enthalpies by 0.06 eV per atom and volumes by 1.7% on average. Its competing phases and elements may have used any of our builds. Put on one zero, their energies agreed within 0.13 meV per atom in nine of ten, but about one magnetic run in fifty ended in another state."}}, "run_times": {"relaxation_and_ground_state": ["The learned potential PET-MAD, first guess at the structure, which DFT may not use (12 atoms): 16 s on 4 vCPUs (AMD EPYC).", "r²SCAN+rVV10 single point, 3 runs (12 atoms): from 12 s (24 k-points) to 23 s (120 k-points) on 4 vCPUs (AMD EPYC), summing to 55 s.", "r²SCAN+rVV10 relaxation (12 atoms, 24 k-points, 6 steps): 26 s on 4 vCPUs (AMD EPYC).", "r²SCAN+rVV10 single point with band energies (12 atoms, 24 k-points, bands at 56 k-points): 6 s on 16 vCPUs (AMD EPYC).", "r²SCAN+rVV10 single point with band energies (12 atoms, 24 k-points, bands at 8 k-points): 16 s on 4 vCPUs (AMD EPYC).", "r²SCAN+rVV10+SOC single point with band energies (12 atoms, 24 k-points, bands at 13 k-points): 16 s on 16 vCPUs (AMD EPYC).", "Together these used 13 vCPU-minutes."]}}